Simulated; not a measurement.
{"formula": "CuInO2", "space_group": "R-3m", "property": "the optical frequencies, with the atoms that move in each", "method": {"name": "lattice dynamics at Γ, starting from the crystal as relaxed in vdW-DF-cx", "program": "VASP 6.6.1", "run_in": "vdW-DF-cx", "as_run": ["VASP calculated the vibrations at Γ from displacements in vdW-DF-cx, for the relaxed crystal."], "in_general": "The harmonic frequencies at the zone centre of the primitive cell are calculated in the ground state's own method and magnetic order, for a metal or an insulator. They leave out the longitudinal shift, anharmonicity and the rest of the zone, so they can't show that a crystal is stable. Against 15 or more crystals' measurements, r²SCAN's and HSE06's highest frequency was typically 2 or 3% off, more if soft. Our DFT code gives the force constants, or VASP the forces on displaced atoms, from which our own scripts take them. The scripts impose the crystal's symmetry and the acoustic sum rule, and find the modes."}, "notes": ["VASP calculated the vibrations at Γ from displacements in vdW-DF-cx, for the relaxed crystal."], "structure": {"cell": {"a": 3.308, "c": 17.393}, "sites": [["Cu", "3a", 0, 0, 0], ["In", "3b", 0, 0, 0.5], ["O", "6c", 0, 0, 0.1054]], "relaxed_in": "vdW-DF-cx", "starting_structure": "a measured one from the Crystallography Open Database"}, "values": {"lowest_optical_vibration_at_Γ_in_cm⁻¹": 122, "highest_vibration_at_Γ_without_the_longitudinal_shift_in_cm⁻¹": 650}, "notes_on_the_results": {"notes": ["Optical vibrations at Γ in cm⁻¹, each with the element that has the largest share of its kinetic energy: 122 (×2, 68% Cu), 266 (48% Cu), 337 (×2, 100% O), 370 (×2, 83% O), 608 (77% O), 650 (100% O). In a polar crystal these are the transverse frequencies.", "Each element's frequency in cm⁻¹, if one of its atoms moved in every primitive cell, all in step, with the other atoms held, as a root mean square over sites and directions: Cu 216, In 170 and O 441. That leaves out the forces between an atom and its own copies, the nearest 3.3 Å away, so an atom that moved alone could be far faster. The root mean square of all the frequencies at Γ, with the three acoustic ones as zero, is 341 cm⁻¹."]}, "run_times": {"this_calculation": ["VASP, vdW-DF-cx forces in one displaced cell for Γ phonons, 4 runs (4 atoms, 864 k-points): 88 s to 1.8 min each on 16 vCPUs, summing to 6.6 min."]}}